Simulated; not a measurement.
{"formula": "K2H2P2O6·H2O", "space_group": "P2_1/c", "property": "refractive index and optical absorption", "method": {"name": "r²SCAN by independent particles, moved to HSE06's gap, without excitons, local fields, phonons or spin–orbit coupling", "program": "dft", "known_error": "In our tests on 54 crystals with direct gaps over 1.2 eV, it missed the refractive index measured below the gap by 3% on average, while Abbe numbers were about a quarter too high, and absorption near the edge was often only half the measured."}, "notes": ["The onsets share the error of HSE06's gap. In our tests on 19 crystals other than halides to which it gave over 6 eV, HSE06 missed the measured gap, mostly an edge of absorption, by 0.65 eV on average, and was usually too narrow.", "The remaining notes are on the crystal's structure and ground state.", "The gap in r²SCAN is typically 20 to 30% too narrow, by our tests."], "structure": {"cell": {"a": 10.052, "b": 7.667, "c": 14.04, "beta": 133.16}, "sites": [["K", "4e", 0.0016, 0.0074, 0.2263], ["K", "4e", 0.4661, 0.7236, 0.3933], ["H", "4e", 0.0893, 0.6919, 0.1152], ["H", "4e", 0.1164, 0.2201, 0.483], ["H", "4e", 0.2898, 0.5082, 0.6422], ["H", "4e", 0.3004, 0.0404, 0.6525], ["P", "4e", 0.3291, 0.7426, 0.5721], ["P", "4e", 0.3731, 0.2473, 0.2911], ["O", "4e", 0.011, 0.215, 0.3898], ["O", "4e", 0.2461, 0.7083, 0.9377], ["O", "4e", 0.2782, 0.6528, 0.1356], ["O", "4e", 0.2823, 0.9572, 0.069], ["O", "4e", 0.3112, 0.1406, 0.8424], ["O", "4e", 0.3126, 0.1735, 0.6608], ["O", "4e", 0.3155, 0.0575, 0.2617]], "relaxed_in": "r²SCAN", "starting_structure": "a measured one from the Crystallography Open Database"}, "values": {"refractive_index_at_long_wavelengths": 1.53, "electronic_permittivity": 2.35, "refractive_index_at_589_nm": 1.54, "refractive_index_at_589_nm_by_polarisation": {"perpendicular to the bc plane": 1.54, "along b": 1.54, "along c": 1.56}, "birefringence_at_long_wavelengths": 0.022, "birefringence_at_589_nm": 0.021, "abbe_number": 63, "onset_of_direct_absorption_at_1_per_μm_eV": 7.09, "onset_above_band_gap_eV": 0.41, "onset_of_direct_absorption_at_10_per_μm_eV": 7.4, "direct_absorption_at_589_nm_per_μm": 0, "efficiency_of_an_ideal_solar_cell_0.5_μm_thick_by_direct_absorption_percent": 0.0}, "ground_state": {"method": "r²SCAN", "program": "dft", "energy_above_hull_meV_per_atom": 52, "magnetic_order": "none"}, "notes_on_the_results": {"notes": ["Every transition is moved up by 0.94 eV, which makes the least direct gap 6.68 eV, as in HSE06. That is also its band gap.", "The transition across r²SCAN's least direct gap, at Γ, is forbidden or nearly so: its Kane energy 2|p|²/m is under 0.01 eV. The first transition at that point whose mean Kane energy is 1 eV or more lies 1.09 eV higher.", "Direct absorption that is under 1 per μm, but can still matter in a thick piece, begins at the least direct gap of 6.68 eV.", "Some polarisation reaches 1 per μm at 7.07 eV, and at 7.23 eV all of them do, a spread of 0.16 eV. The first polarisation lies nearly perpendicular to the bc plane and the last at 4° from c, 88° apart.", "Up to 14 eV, the mean ε₂, smoothed by 0.1 eV, has peaks of 2.1 at 9.4 eV, 1.6 at 10.1 eV and 2.0 at 12.0 eV."]}, "run_times": {"this_property": ["HSE06 single point with band energies (60 atoms, 8 k-points, bands at 4 k-points): 35 s on 32 vCPUs (AMD EPYC).", "r²SCAN single point with independent-particle optics (60 atoms, 24 k-points, 12-point k-mesh for the optics, 331 bands, k·p interpolation between the k-points): 67 s on 16 vCPUs (AMD EPYC).", "r²SCAN single point with independent-particle optics (60 atoms, 24 k-points, 1 k-point for the optics, 119 empty bands): 30 s on 16 vCPUs (AMD EPYC).", "Together these used 45 vCPU-minutes."]}}